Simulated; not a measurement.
{"formula": "Rb2SrThS4", "space_group": "P2/m", "property": "point defect", "of": {"defect": "Ho on Th's site"}, "method": {"name": "HSE06 supercell at one k-point, with the atoms held where r²SCAN+rVV10 left them after a search in PBEsol, and corrected for its size, with the 4f electrons of Ho held in the core, as many as Ho³⁺ has", "program": "VASP 6.6.1, with our DFT code for the band gap and the permittivities, and pydefect 0.10.1 for the correction", "known_error": "This sort of defect wasn't checked systematically, but donors' levels deeper than 0.1 eV were 0.3 eV from measured ones on average, and anion vacancies' 0.5 eV; any level at which the 4f shell of Ho gains or loses an electron is missing, and so is any charge that needs one; it binds localised holes less deeply than our study in r²SCAN, by up to 2 eV in the widest gaps."}, "notes": ["Charges from +1 to −1 were calculated, in a supercell of 48 atoms whose images lie 11.3 Å apart. There, at one mean-value k-point, away from Γ, VASP relaxed twelve defect structures with PBEsol, and then, with r²SCAN+rVV10, the best at each charge that the defect held. A relaxation stops, often at its first step in the second functional, once it is predicted to gain under 4 meV more in the first or 8 meV in the second, and that gain is counted. One that runs out of steps may have up to 50 meV left. The size correction (after Kumagai and Oba) uses a static permittivity of 7.2 to 12.3 by axis.", "VASP then ran HSE06 on three of the defect's structures and on the perfect cell, with the atoms held. Those are the states that were stable in r²SCAN or might become so, and the hybrid hasn't tested any other charge. The valence-band top is the perfect cell's highest level, moved by r²SCAN's step from its k-point to the true top, and the gap of 3.2 eV is HSE06's by our DFT code. These values leave out spin–orbit coupling, which hardly changes the ground state's gap.", "This Ho has no valence electron left to give once the defect's charge is −1, so at +1 the further holes are on the host's atoms. Only the nearest neighbours are listed, so longer bonds may be left out.", "The remaining notes are on the crystal's structure and ground state.", "The gap in r²SCAN+rVV10 is typically 20 to 30% too narrow, by our tests."], "caution": "Some of these results are doubtful; see the notes after them.", "structure": {"cell": {"a": 7.405, "b": 4.277, "c": 7.987, "beta": 107.87}, "sites": [["Rb", "1a", 0, 0, 0], ["Rb", "1e", 0.5, 0.5, 0], ["Sr", "1f", 0, 0.5, 0.5], ["Th", "1g", 0.5, 0, 0.5], ["S", "2m", 0.2556, 0, 0.701], ["S", "2n", 0.2831, 0.5, 0.3007]], "relaxed_in": "r²SCAN+rVV10", "starting_structure": "a calculated one from the Alexandria database"}, "values": {"host_band_gap_eV": 3.2, "stable_charges": null, "transition_levels": [{"charges": "+1/-1", "above_valence_band_eV": null, "below_conduction_band_eV": null}]}, "ground_state": {"method": "r²SCAN+rVV10", "program": "our DFT code", "energy_above_hull_meV_per_atom": 1, "magnetic_order": "none"}, "notes_on_the_results": {"notes": ["As the Fermi level rises through the gap, the defect's charge seems to go from +1 to −1. (+1/−1) isn't settled: at a charge of 0, the study in r²SCAN, with self-interaction taken out, traps its hole, and the hybrid binds it less than that study does, and by under 0.6 eV if at all, on a structure from that study. Whatever that state's energy, the charges +1 and −1 cross 0.74 eV above the valence-band top and 2.47 eV below the conduction-band bottom, so the acceptor level is at least that deep. The charge of +1 may not be stable at all, since the state at a charge of 0 may lie lower.", "Counting from the valence-band top, the study from r²SCAN+rVV10's energies, in the same gap, has (+1/0) unsettled at 0.24 eV; (0/−1) at 0.89 eV. That study's energy at a charge of 0 isn't plain r²SCAN's, whose self-interaction tends to spread a carrier. The trapped hole's energy is taken from its orbital, as calculated in the same structure without that carrier.", "At a charge of −1, it has 6 S at 2.74 to 2.84 Å, where Th had 6 S at 2.76 to 2.85 Å. At a charge of +1, it has 6 S at 2.57 to 2.85 Å, where Th had 6 S at 2.76 to 2.85 Å, and lies 0.5 Å off the site, and 2 S atoms have moved 0.8 to 1.0 Å off their sites, and two S have formed a bond of 2.14 Å.", "With self-interaction taken out, the study in r²SCAN traps a hole 0.89 eV from the valence-band top, at a charge of 0. Methods can differ by half an eV or more on such a carrier, even on one structure.", "The 4f electrons of Ho are held in the core, so any band edge, level or trapping that they would bring is left out. Much of the conduction-band bottom lies on Th, whose 5f levels r²SCAN+rVV10 misplaces, so the defect's levels are less sure than usual.", "These further numbers aren't settled. A state at a charge of 0 isn't counted, since a carrier is bound less than in r²SCAN with its self-interaction taken out. If it is counted, then by HSE06's own states, at +1, 0 and −1, the metastable (0/−1) lies 0.38 eV above the valence-band top.", "HSE06 often makes so wide a gap too narrow, by a few tenths of an eV or, in the widest, by over 2 eV, so levels may lie further from one edge or both than is given, and one just inside the true gap may be missed."]}, "run_times": {"this_property": ["Our DFT code, r²SCAN single point, 2 runs (8 atoms): 8 s (36 k-points) and 12 s (168 k-points) on 4 vCPUs.", "Our DFT code, r²SCAN single point with band energies, 3 runs (8 atoms): from 12 s (36 k-points, bands at 30 k-points) to 15 s (36 k-points, bands at 108 k-points) on 4 vCPUs, summing to 40 s.", "Our DFT code, HSE06 single point with band energies (8 atoms, 48 k-points, bands at 4 k-points): 67 s on 16 vCPUs (Intel Xeon).", "Our DFT code, r²SCAN DFPT Γ-point phonons, permittivity and Born charges with their ground state (8 atoms, 60 k-points, further k-points of its own for the field's response): 36 s on 16 vCPUs (Intel Xeon).", "pydefect, finite-size charge corrections, 20 runs: 2 to 4 s each on 4 vCPUs (AMD EPYC), summing to 52 s.", "Its runs, timed or not, include those on the perfect crystal, and the semilocal search for the defect's structures."]}}